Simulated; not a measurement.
{"formula": "Co2P5O16", "space_group": "P2/c", "property": "Bader charges", "method": {"name": "r²SCAN+U (U = 2.3 eV on Co), with Bader's analysis of the density", "program": "our DFT code", "known_error": "In our tests on over 100 crystals, our DFT code's and VASP's mean charges of an element differed by 0.01 e in the median, and by about 0.3 e at most, in perchlorates, where our DFT code's match a calculation with all the electrons."}, "notes": ["Sites are numbered by element in the order of the structure's list, and are given only where an element's atoms differ by 0.05 e or more.", "A Bader charge is not an oxidation state: in a salt it's usually smaller, and in an alloy it also counts how the atoms share the space.", "Our own script averages the atoms' charges, and gives any maximum of the density on a bond between two like atoms of a non-metal or metalloid to those atoms.", "The remaining notes are on the crystal's structure and ground state.", "r²SCAN+U can choose the wrong magnetic order, or give one to a crystal that really has none."], "caution": "The crystal's structure or ground state is in some doubt; see the notes after the results.", "values": {"mean_charges_e": {"Co": 1.75, "P": 3.89, "O": -1.43}, "charges_of_unlike_sites_e": {"O1": -1.23, "O2": -1.43, "O3": -1.43, "O4": -1.59, "O5": -1.57, "O6": -1.38, "O7": -1.4, "O8": -1.43}, "mean_basin_volumes_Å3": {"Co": 6.9, "P": 2.8, "O": 15.0}}, "structure": {"cell": {"a": 4.845, "b": 6.545, "c": 18.322, "beta": 91.15}, "sites": [["Co", "4g", 0.2388, 0.1794, 0.4072], ["P", "2e", 0, 0.247, 0.25], ["P", "4g", 0.2532, 0.1289, 0.5747], ["P", "4g", 0.2734, 0.4521, 0.1307], ["O", "4g", 0.0489, 0.0545, 0.9357], ["O", "4g", 0.0775, 0.3471, 0.0791], ["O", "4g", 0.1409, 0.1227, 0.3079], ["O", "4g", 0.2111, 0.4002, 0.2138], ["O", "4g", 0.2225, 0.3099, 0.6332], ["O", "4g", 0.3507, 0.2243, 0.5048], ["O", "4g", 0.4228, 0.4219, 0.3802], ["O", "4g", 0.4395, 0.0232, 0.1119]], "relaxed_in": "r²SCAN+U (U = 2.3 eV on Co)", "starting_structure": "a calculated one from the Materials Project"}, "ground_state": {"method": "r²SCAN+U", "program": "our DFT code", "energy_above_hull_meV_per_atom": 58, "magnetic_order": "ferromagnetic", "kind_of_order_is_decided_in_this_method": false}, "notes_on_the_results": {"notes": ["The basins leave out 8% of the cell, where the density is under 0.001 electrons per bohr³.", "The remaining notes are on the crystal's structure and ground state.", "The magnetic order is undecided, since the lowest states are too close to rank with confidence.", "The gap depends on the order: in r²SCAN+U and on the same k-points, another state, with opposed spins and no net moment, has a gap that is 0.06 eV wider.", "Where a spin is spread over several atoms, as here, the gap in r²SCAN+U was mostly from a tenth to nearly all of HSE06's in our tests."]}, "run_times": {"this_property": ["Our DFT code, r²SCAN+U single point with Bader charges (46 atoms, 64 k-points, spin-polarised): 2.8 min on 16 vCPUs (AMD EPYC)."]}}